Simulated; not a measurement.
{"formula": "NbMn2", "space_group": "Fd-3m", "property": "relaxed structure and formation energy", "method": {"name": "r²SCAN", "program": "dft", "known_error": "On magnetic metals in our tests, it missed measured formation enthalpies by 0.08 eV per atom and volumes by 2% on average. Its competing phases and elements may have used any of our builds. Put on one zero, their energies agreed within 0.13 meV per atom in nine of ten, but about one magnetic run in fifty ended in another state."}, "notes": ["A learned potential took the relaxation's first steps, and DFT finished it. No distortion of lower symmetry was looked for, except any that an order of spins or orbitals brings, so the crystal may be unstable against one.", "The hull is built from a list of measured and predicted phases of these elements, in the same method. Most of those were relaxed by a learned potential and then loosely by DFT, which in a few left the potential's cell as it was.", "In our tests the cohesive energies of 22 transition metals missed by 0.4 eV per atom on average, and a compound carries its elements' errors in proportion.", "The states at the Fermi level are averaged over about 0.1 eV.", "The formation energy is relative to bcc Nb and antiferromagnetic δ-Mn (lower in r²SCAN than its usual form).", "r²SCAN can give a metal moments that are too large, or that the real one lacks, and can choose the wrong order."], "caution": "Some of these results are doubtful; see the notes after them.", "structure": {"origin_choice": 2, "cell": {"a": 7.064}, "sites": [["Nb", "8a", 0.125, 0.125, 0.125], ["Mn", "16d", 0.5, 0.5, 0.5]], "relaxed_in": "r²SCAN", "before_relaxation": {"source": "a calculated one from the Open Quantum Materials Database", "space_group": "Fd-3m", "origin_choice": 2, "cell": {"a": 6.8}, "sites": [["Nb", "8a", 0.125, 0.125, 0.125], ["Mn", "16d", 0.5, 0.5, 0.5]]}}, "values": {"formation_energy_eV_per_atom": 0.0, "energy_above_hull_meV_per_atom": 55, "cohesive_energy_eV_per_atom": 4.3, "band_gap_eV": 0.0, "states_at_fermi_level_per_eV_per_atom": 1.12, "unenhanced_sommerfeld_coefficient_mJ_per_K2_per_mol_of_atoms": 2.63, "density_g_per_cm3": 7.64, "volume_Å3_per_atom": 14.69, "magnetic_order": "antiferromagnetic", "kind_of_order_is_decided_in_this_method": true, "net_moment_μB_per_formula_unit": 0.0, "dimensions_of_bonding": 3, "is_polar": false, "nearest_neighbours_Å": {"Mn–Mn": 2.5, "Nb–Mn": 2.93}, "neighbours": {"Nb": "12 Mn at 2.93 Å and 4 Nb at 3.06 Å", "Mn": "6 Mn at 2.50 Å and 6 Nb at 2.93 Å [icosahedron]"}, "lowest_mixture_of_other_formulas": [{"formula": "NbMn", "space_group": "R-3m", "share_of_atoms": 0.667, "formation_energy_eV_per_atom": -0.027, "structure_is_by_analogy": true}, {"formula": "Mn", "share_of_atoms": 0.333}], "energy_above_that_mixture_meV_per_atom": 18}, "measured": ["Measured on NbMn2 (C14 Laves, MgZn2-type, P63/mmc): formation enthalpy -0.1556 eV/atom (298 K, drop isoperibolic calorimetry in Ni bath).", "Measured on NbMn2 (P63/mmc): formation enthalpy -45.2 kJ/mol (at 298 K, by drop calorimetry)."], "notes_on_the_results": {"notes": ["The crystal lies 55 meV per atom above another structure of this formula, one from the Materials Project in space group P6_3/mmc. That structure has a formation energy of −0.055 eV per atom and 14.7 Å³ per atom, and is listed with 12 atoms in its primitive cell. On its own mesh of k-points, that structure's gap is zero in r²SCAN.", "The relaxed crystal is itself among the listed phases, one built by analogy.", "In its magnetic order, a distortion shifts atoms by up to 0.05 Å, which is averaged out in the structure that is given."]}, "run_times": {"relaxation_and_ground_state": ["The learned potential PET-OMat, first guess at the structure, which DFT may not use (6 atoms): 9 s on 4 vCPUs (AMD EPYC).", "r²SCAN single point, 4 runs (6 atoms, spin-polarised): from 6 s (5×5×5 k-mesh) to 17 s (8×8×8 k-mesh, light settings) on 4 vCPUs (AMD EPYC), summing to 51 s.", "r²SCAN relaxation, 2 runs (6 atoms, spin-polarised): 11 s (432 k-points, 6 steps) and 17 s (8×8×8 k-mesh, 8 steps) on 4 vCPUs (AMD EPYC).", "r²SCAN relaxation, 7 runs (spin-polarised): from 9 s (6 atoms, 8×8×8 k-mesh, 6 steps) to 38 s (12 atoms, 256 k-points, 10 steps) on 16 vCPUs (AMD EPYC), summing to 2.3 min.", "r²SCAN single point, 21 runs: from 6 s (6 atoms, 8×8×8 k-mesh, light settings) to 34 s (12 atoms, 256 k-points, spin-polarised, light settings) on 4 vCPUs (AMD EPYC), summing to 7.3 min.", "r²SCAN single point, 5 runs (12 atoms, spin-polarised): from 12 s (256 k-points, light settings) to 18 s (500 k-points) on 16 vCPUs (AMD EPYC), summing to 72 s.", "r²SCAN single point with band energies (12 atoms, 500 k-points, bands at 144 k-points, spin-polarised): 30 s on 16 vCPUs (AMD EPYC).", "Together these used 1.7 vCPU-hours."]}}